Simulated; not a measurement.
{"formula": "Mg2ZnO3", "space_group": "P-3m1", "property": "point defect", "of": {"defect": "O vacancy", "site": ["O", "2d", "1/3", "2/3", 0.8283]}, "method": {"name": "r²SCAN supercell at one k-point, searched from several starting structures in PBEsol, corrected for its size, and set against HSE06's band edges", "program": "VASP 6.6.1, with our DFT code for the band edges and the permittivity, and pydefect 0.10.1 for the correction", "known_error": "Seven anion vacancies' levels were 0.6 eV from measured ones on average; formation energies were 0.5 eV off for Schottky and Frenkel pairs, nearly all in halides, and a like calculation of neutral oxygen vacancies was 0.8 eV off."}, "notes": ["The remaining notes are on the crystal's structure and ground state.", "The gap in r²SCAN is typically 20 to 30% too narrow, by our tests."], "caution": "Some of these results are doubtful; see the notes after them.", "values": {"host_band_gap_eV": 4.97, "stable_charges": [2, 1, 0], "further_charges_may_be_stable": true, "transition_levels": [{"charges": "+2/+1", "above_valence_band_eV": 2.66, "below_conduction_band_eV": 2.3}, {"charges": "+1/0", "above_valence_band_eV": 2.97, "below_conduction_band_eV": 2.0}], "formation_energy_with_fermi_level_at_valence_band_top_eV": {"+2": -3.26, "+1": -0.6, "0": 2.37}, "formation_energy_with_fermi_level_in_mid_gap_eV": 1.71, "growth_for_these_energies": {"favours_the_defect": "most", "chemical_potentials_from_elements_at_0_K_eV": {"O": -3.27}, "in_equilibrium_with": ["the phases into which the crystal would decompose, in its place", "elemental Zn", "solid ZnO from the Materials Project"]}, "opposite_growth": {"chemical_potentials_from_elements_at_0_K_eV": {"O": -1.1}, "in_equilibrium_with": ["the phases into which the crystal would decompose, in its place", "O₂ gas at 1000 K and 1 bar"], "adds_to_formation_energy_eV": 2.17}, "unpaired_electrons": {"+2": 0, "+1": 1, "0": 0}, "capture_of_a_carrier": {"charge_before": 1, "captures": "hole", "zero_phonon_line_eV": 2.66, "relaxation_energy_eV": 1.04, "mean_phonon_energy_meV": 55, "huang_rhys_factor": 19.0, "classical_barrier_to_nonradiative_capture_eV": 0.63, "emission_peak_if_radiative_eV": 1.62, "emission_width_at_300_K_eV": 0.64}}, "structure": {"cell": {"a": 2.991, "c": 7.307}, "sites": [["Mg", "2d", "1/3", "2/3", 0.3341], ["Zn", "1a", 0, 0, 0], ["O", "1b", 0, 0, 0.5], ["O", "2d", "1/3", "2/3", 0.8283]], "relaxed_in": "r²SCAN", "starting_structure": "a calculated one from the Materials Project"}, "ground_state": {"method": "r²SCAN", "program": "our DFT code", "energy_above_hull_meV_per_atom": 34, "magnetic_order": "none"}, "notes_on_the_results": {"notes": ["Charges from +2 to 0 were calculated, in a supercell of 96 atoms whose images lie 10.4 Å apart. There, at one mean-value k-point, away from Γ, VASP relaxed seven defect structures with PBEsol, and then, with r²SCAN, the best at each charge that the defect held. A relaxation stops, often at its first step in the second functional, once it is predicted to gain under 4 meV more in the first or 8 meV in the second, and that gain is counted. One that runs out of steps may have up to 50 meV left. The size correction (after Kumagai and Oba) uses a static permittivity of 12.3 to 14.2 by axis. Of two sites it is on the one that is lowest at a charge of +2, by 0.98 eV in PBEsol. Its other charges were started only there, and on another site its levels may differ.", "Aligned by the mean electrostatic potential, HSE06's valence-band top lies 0.92 eV below r²SCAN's, and its conduction-band bottom 0.17 eV above r²SCAN's, whose gap is 3.88 eV with the supercell's settings. Unless it is said below, a deep level stays put while those edges move, so its depth changes by that edge's shift.", "At a charge of +2, its 3 nearest Mg (at first 2.10 Å away) move about 0.2 Å outwards, and its 3 nearest Zn (at first 2.13 Å away) move about 0.15 Å outwards. At a charge of +1, with one unpaired electron, its 3 nearest Mg (at first 2.10 Å away) move about 0.1 Å outwards, and its 3 nearest Zn (at first 2.13 Å away) move about 0.05 Å outwards. At a charge of 0, its 3 nearest Mg (at first 2.10 Å away) move about 0.1 Å outwards, and its 3 nearest Zn (at first 2.13 Å away) move about 0.2 Å inwards.", "These energies put the crystal 34 meV per atom above its competing phases of other formulas, so it is taken as level with them, which narrows the chemical potentials' range or fixes them.", "At a charge of +1 the defect can capture a hole from the valence-band top, which frees 2.66 eV. The atoms then move, by 2.1 amu^½ Å in mass-weighted distance, and give 1.04 eV to phonons, so the emission peaks at 1.62 eV. Of that relaxation, 0.44 eV is the correction for the cell's size, mostly for the ions' polarisation beyond it. The motion and its forces are only those within the cell. By the forces that set off that motion, the phonons' mean energy is 55 meV, and so the Huang–Rhys factor is 19. That makes the band 0.56 eV wide at half its height in the cold, and 0.64 eV at 300 K. The two states' parabolas cross 0.63 eV up, which is the classical barrier to capture without light. Any error in HSE06's gap passes into these energies. Stiff modes rule the phonons' mean energy, so the Huang–Rhys factor is a lower bound. The hole is taken from its band's edge, though by this method it first traps itself in this crystal, by 0.51 eV, which would lower the zero-phonon line by as much. In our tests in GaN, this method's emission peaks were 0.15 to 0.9 eV too low.", "No run was made at a negative charge, since the search stops where PBEsol shows no level of the defect's own for more electrons, so such a state isn't ruled out.", "O₂ is taken as no richer than at 1000 K and 1 bar, and all else is at 0 K. With the Fermi level less than 1.63 eV above the valence-band top its energy is below zero, so it would form until it had pushed the Fermi level back.", "HSE06 often makes so wide a gap too narrow, by a few tenths of an eV or, in the widest, by over 2 eV, so levels may lie further from one edge or both than is given, and one just inside the true gap may be missed. The edges' error also passes into the formation energies of charged states, and of those with a shallow or localised carrier.", "The remaining notes are on the crystal's structure and ground state.", "Learned potentials relaxed some other structures of this formula and put them higher, and DFT didn't calculate them, so one may still be lower."]}, "run_times": {"this_property": ["Our DFT code, r²SCAN single point (6 atoms, 243 k-points): 3 s on 4 vCPUs (AMD EPYC 9R45).", "Our DFT code, HSE06 single point with band energies (6 atoms, 147 k-points, bands at 3 k-points): 15 s on 16 vCPUs (AMD EPYC).", "Our DFT code, r²SCAN single point with band energies (6 atoms, 400 k-points, bands at 4 k-points): 3 s on 4 vCPUs (AMD EPYC 9R45).", "Our DFT code, r²SCAN DFPT Γ-point phonons, permittivity and Born charges with their ground state (6 atoms, 243 k-points, further k-points of its own for the field's response): 12 s on 4 vCPUs (AMD EPYC 9R45).", "pydefect, finite-size charge corrections, 9 runs: 2 to 3 s each on 4 vCPUs, summing to 21 s.", "Its runs, timed or not, include those on the perfect crystal, and any on an element, but not those behind its hull of competing phases."]}}